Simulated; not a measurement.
{"formula": "Ti3V3Pd2", "space_group": "Pmm2", "property": "altermagnetism and spin splitting", "method": {"name": "r²SCAN", "program": "dft", "known_error": "Its classing of a given order agreed with a second analysis for all 137 antiferromagnets in our tests, so it is as sure as the calculated order and structure."}, "notes": ["The remaining notes are on the crystal's structure and ground state.", "r²SCAN can give a metal moments that are too large, or that the real one lacks, and can choose the wrong order."], "structure": {"cell": {"a": 4.9, "b": 4.929, "c": 4.93}, "sites": [["Ti", "1a", 0, 0, 0], ["Ti", "2h", 0.5, 0.2522, 0.2616], ["V", "1a", 0, 0, 0.5086], ["V", "2f", 0.2483, 0.5, 0.7545], ["Pd", "1b", 0, 0.5, 0.2551], ["Pd", "1c", 0.5, 0, 0.7605]], "relaxed_in": "r²SCAN", "starting_structure": "a calculated one from the Open Quantum Materials Database"}, "values": {"is_altermagnet": false, "largest_spin_moment_within_a_sphere_μB": 1.09}, "ground_state": {"method": "r²SCAN", "program": "dft", "energy_above_hull_meV_per_atom": 65, "magnetic_order": "antiferromagnetic"}, "notes_on_the_results": {"notes": ["In the calculated order, spins are parallel out to 2.43 Å, and opposed in all of the V2–V2 pairs at 2.47 Å and in none of the V1–V2 pairs at 3.00 Å. An element's sites are numbered as they come in the structure. The real crystal's pattern can be another.", "It isn't an altermagnet, since a translation takes one spin's atoms to the other's, which makes the two spins' bands the same at every k-point. None of the orders that were searched is one."]}}